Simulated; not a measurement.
{"formula": "RbNaCu2F6", "space_group": "Pmmm", "property": "Bader charges", "method": {"name": "r²SCAN+U (U = 3 eV on Cu), with Bader's analysis of the density", "program": "our DFT code", "known_error": "In our tests on over 100 crystals, our DFT code's and VASP's mean charges of an element differed by 0.01 e in the median, and by about 0.3 e at most, in perchlorates, where our DFT code's match a calculation with all the electrons."}, "notes": ["Sites are numbered by element in the order of the structure's list, and are given only where an element's atoms differ by 0.05 e or more.", "A Bader charge is not an oxidation state: in a salt it's usually smaller, and in an alloy it also counts how the atoms share the space.", "Our own script averages the atoms' charges, and gives any maximum of the density on a bond between two like atoms of a non-metal or metalloid to those atoms.", "The remaining notes are on the crystal's structure and ground state.", "In our tests on five chlorides and bromides, the gap in r²SCAN with a U was up to 1.5 eV too narrow. We have tested no fluoride, whose gap may be several eV too narrow.", "r²SCAN+U can choose the wrong magnetic order, or give one to a crystal that really has none.", "With a U, an order of the d orbitals can distort a crystal far more than it really does."], "caution": "The crystal's structure or ground state is in some doubt; see the notes after the results.", "structure": {"cell": {"a": 3.823, "b": 4.354, "c": 7.831}, "sites": [["Rb", "1a", 0, 0, 0], ["Na", "1c", 0, 0, 0.5], ["Cu", "2t", 0.5, 0.5, 0.2544], ["F", "1f", 0.5, 0.5, 0], ["F", "1h", 0.5, 0.5, 0.5], ["F", "2r", 0, 0.5, 0.2546], ["F", "2s", 0.5, 0, 0.2768]], "relaxed_in": "r²SCAN+U (U = 3 eV on Cu)", "starting_structure": "a calculated one, made by putting other elements into a structure from the Materials Project or the Crystallography Open Database and relaxing it with the learned potential PET-OMat"}, "values": {"mean_charges_e": {"Rb": 0.9, "Na": 0.93, "Cu": 1.45, "F": -0.79}, "charges_of_unlike_sites_e": {"F1": -0.78, "F2": -0.77, "F3": -0.76, "F4": -0.84}, "mean_basin_volumes_Å3": {"Rb": 21.4, "Na": 9.7, "Cu": 8.5, "F": 13.7}}, "ground_state": {"method": "r²SCAN+U", "program": "our DFT code", "energy_above_hull_meV_per_atom": 67, "magnetic_order": "antiferromagnetic", "kind_of_order_is_decided_in_this_method": false}, "notes_on_the_results": {"notes": ["The remaining notes are on the crystal's structure and ground state.", "The crystal's relaxation began in space group P4/mmm with 10 atoms in the primitive cell, and didn't keep that symmetry.", "In rougher runs, whose k-points may differ, another magnetic order lies only 1.5 meV per Cu above the one that is given, and has a gap in r²SCAN+U that is about 0.4 eV narrower.", "The magnetic order is in doubt, since the runs that ranked the orders may have filled the orbitals differently."]}, "run_times": {"this_property": ["Our DFT code, r²SCAN+U single point with Bader charges (20 atoms, 160 k-points, spin-polarised): 33 s on 16 vCPUs (Intel Xeon)."]}}